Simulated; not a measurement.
{"property": "core-level binding energies and their shifts (XPS)", "surface": "bare W(110)", "species": "What this step leaves on the surface.", "step": "Dissociative adsorption, on bare W(110): N₂H₄ dissociates at a bond to H", "equation": "N₂H₄ → NHNH₂* + H*", "notation": "A star marks what is bound to the surface.", "molecules": ["N₂H₄, hydrazine"], "structure_from": "r²SCAN+rVV10 in our DFT code relaxed it, after a search with a learned potential. In that functional the step's energy is -3.48 eV, where a negative one is downhill. That doesn't show that the step occurs, and the product may have lower forms.", "series": ["Core levels after a step on several surfaces: N₂H₄ dissociates at a bond to H, changing the surface", "Core levels after a step on bare W(110): HY dissociates at a bond to H, changing the molecule HY"], "slab": "The slab was cut from the bulk crystal, with 4 atomic layers. The lowest 2 are held at the bulk's places. Here its cell has 64 W, 2 N and 4 H in all, on 1.13 nm², which makes 0.88 of the added species per nm².", "definition": "A binding energy is the energy that takes one electron out of that atom's core shell, with the other electrons relaxed and the nuclei held, as in the main line of an X-ray photoelectron spectrum (XPS). It counts from the Fermi level. For a shift from a gas, the clean face's work function is added. A shift is this line less the other, so that a positive one is a higher binding energy. Its initial-state part is the change in the depth of the shell's Kohn–Sham level without a hole, and its final-state part is the rest, which is negative where the hole is better screened. Satellites, multiplets and vibrations are left out.", "method": "Plane-wave PAW DFT in VASP 6.6.1, in r²SCAN, RPBE and PBEsol, all on that one structure, with a cutoff of 450 eV, real-space projectors, Gaussian smearing of 0.15 eV, a Γ-centred 3×3 mesh, and the Coulomb kernel cut off across the vacuum. The PAW files are W_sv_GW, N_GW and H. Each energy is the difference of two self-consistent total energies, with and without the hole (ΔSCF). The hole is spherical and has no spin, and the rest of the core is frozen. The runs have no spin. The electron goes to the Fermi level. Our own classical correction, for a charge and its mirror image with the calculated dipole, takes out the repulsion of the hole's periodic images. Charges are Bader's, from critic2, and count the hole's own. They're only a rough guide to a shift, since a hole makes its atom's basin swell, and the border between two atoms of one element moves easily. So a species' gain of Bader electrons overstates what the hole draws from the slab, most of all where its atom is bonded to the surface. A bond here is a distance within about 0.4 Å of the sum of two covalent radii.", "scale": "The calculation gives only differences, so each functional is made to match one measured line of each element, which no shift depends on: N 1s at 405.52 eV in NH3 gas (as given by Jana and Herbert, 2023); W 4f7/2 at 31.4 eV from the Fermi level in tungsten (as given by the X-Ray Data Booklet).", "known_errors": "Our lab check was on faces of metals, clean and with atoms or small molecules. r²SCAN missed 19 measured shifts of the substrate's own top atoms by 0.07 eV on average, or 20% of their mean size (RPBE by 0.06 eV and PBEsol by 0.06 eV), and by 0.1 at most, and had the right sign in 15 of the 15 of 0.2 eV or more. It missed 34 binding energies by 0.20 eV on average, or 0.05% (RPBE by 0.26 eV and PBEsol by 0.27 eV), and by 0.7 at most. In a change of those from one species or surface to another it missed by 0.29 eV, or 23% of the changes' mean size. That met our own marks. It had no case like this one, with such a species on this sort of substrate, so these values' errors may be larger. On the molecules by which we chose the PAW files, r²SCAN's shifts differed on average from those of all-electron PySCF, whose whole core relaxes, by 0.04 eV for N (1%; 8 molecules; 0.02 eV in the final-state part alone) and 0.07 eV for W (1%; 4 molecules; 0.03 eV in the final-state part alone). In tests on Al, Cu or Ru, a line moved by 0.02 eV on average and 0.07 at most with the holes twice as far apart, at the same coverage (6 holes, in PBEsol); by 0.01 eV on average and 0.02 at most with a finer k-mesh (6 holes, in PBEsol); by 0.04 eV on average and 0.14 at most with a cutoff of 600 eV and exact projectors (6 holes, in r²SCAN). At the top of a tall species the holes' distance moved one by 0.11 eV. No thicker slab of a metal was tested. No shift of a surface species from a free molecule was checked against measurements, and such a one also has the error of the face's vacuum level. The lines are for this coverage, and include the field of the species in the other cells. In three PBEsol tests outside metals, a quarter of the coverage moved a line by 0.14 to 0.37 eV, or 14 to 27% of the species' change to the vacuum level. A line also depends on its structure: bonds 0.02 Å shorter moved one molecule's Hf 4f by 0.22 eV.", "substrate": {"about": "Its own lines are of a hole in a supercell of 64 atoms of the bulk crystal, at the slab's calculated lattice. The scales' crystals have lattices of their own, so even a pure metal's line can differ a little from the one that sets its scale.", "binding_energy_eV": {"W 4f7/2": {"r²SCAN": 31.39, "RPBE": 31.39, "PBEsol": 31.39}}, "clean_face's_work_function_eV": {"r²SCAN": 4.92, "RPBE": 4.68, "PBEsol": 4.92}, "work_function_with_the_species_in_r²SCAN_eV": 4.01}, "lines": [{"line": "N 1s", "atom": "N1", "which_is": "N in H3N2, bonded to H and N, and to 2 W of the surface", "atoms_like_it_with_itself": 1, "bond_lengths_ang": {"H": [1.02], "N": [1.46], "surface W": [2.13, 2.22]}, "height_over_the_clean_face's_outermost_heavy_atom_ang": 1.7, "binding_energy_eV": {"r²SCAN": 399.52, "RPBE": 399.55, "PBEsol": 399.67}, "shifts": [{"from": "free N2H4's N bonded to 2 H and N", "eV": {"r²SCAN": -1.53, "RPBE": -1.7, "PBEsol": -1.41}, "initial-state_part_in_r²SCAN_eV": 2.49, "final-state_part_in_r²SCAN_eV": -4.02}], "in_r²SCAN": {"bader_charge_without_and_with_the_hole_e": [-0.94, -0.94], "species'_gain_of_bader_electrons_with_the_hole": 0.58, "correction_for_the_hole's_images_already_included_eV": -0.01}}, {"line": "N 1s", "atom": "N2", "which_is": "N in H3N2, bonded to 2 H and N, and to W of the surface", "atoms_like_it_with_itself": 1, "bond_lengths_ang": {"H": [1.02, 1.02], "N": [1.46], "surface W": [2.26]}, "height_over_the_clean_face's_outermost_heavy_atom_ang": 2.1, "binding_energy_eV": {"r²SCAN": 400.62, "RPBE": 400.62, "PBEsol": 400.67}, "shifts": [{"from": "free N2H4's N bonded to 2 H and N", "eV": {"r²SCAN": -0.42, "RPBE": -0.63, "PBEsol": -0.42}, "initial-state_part_in_r²SCAN_eV": 3.24, "final-state_part_in_r²SCAN_eV": -3.66}], "in_r²SCAN": {"bader_charge_without_and_with_the_hole_e": [-0.89, -1.02], "species'_gain_of_bader_electrons_with_the_hole": 0.59, "correction_for_the_hole's_images_already_included_eV": -0.01}}, {"line": "W 4f7/2", "atom": "W3", "which_is": "surface W bonded to H and 10 W, and to N of the species", "atoms_like_it_with_itself": 1, "bond_lengths_ang": {"H": [1.91], "W": "2.72 to 3.17", "species N": [2.22]}, "height_over_the_clean_face's_outermost_heavy_atom_ang": 0.1, "binding_energy_eV": {"r²SCAN": 31.35, "RPBE": 31.36, "PBEsol": 31.36}, "shifts": [{"from": "the substrate's own line", "eV": {"r²SCAN": -0.04, "RPBE": -0.03, "PBEsol": -0.03}, "initial-state_part_in_r²SCAN_eV": 0.09, "final-state_part_in_r²SCAN_eV": -0.13}], "in_r²SCAN": {"bader_charge_without_and_with_the_hole_e": [0.39, -0.18], "correction_for_the_hole's_images_already_included_eV": 0.0}}, {"line": "W 4f7/2", "atom": "W4", "which_is": "surface W bonded to H and 10 W", "atoms_like_it_with_itself": 2, "bond_lengths_ang": {"H": [2.04], "W": "2.68 to 3.15"}, "height_over_the_clean_face's_outermost_heavy_atom_ang": 0.0, "binding_energy_eV": {"r²SCAN": 31.16, "RPBE": 31.17, "PBEsol": 31.17}, "shifts": [{"from": "the substrate's own line", "eV": {"r²SCAN": -0.23, "RPBE": -0.22, "PBEsol": -0.22}, "initial-state_part_in_r²SCAN_eV": -0.04, "final-state_part_in_r²SCAN_eV": -0.19}], "in_r²SCAN": {"bader_charge_without_and_with_the_hole_e": [0.08, -0.5], "range_of_the_like_atoms'_initial-state_shifts_from_this_one_eV": [0.0, 0.05], "correction_for_the_hole's_images_already_included_eV": 0.0}}, {"line": "W 4f7/2", "atom": "W5", "which_is": "surface W bonded to 10 W, and to N of the species", "atoms_like_it_with_itself": 2, "bond_lengths_ang": {"W": "2.68 to 3.20", "species N": [2.13]}, "height_over_the_clean_face's_outermost_heavy_atom_ang": 0.0, "binding_energy_eV": {"r²SCAN": 31.22, "RPBE": 31.22, "PBEsol": 31.23}, "shifts": [{"from": "the substrate's own line", "eV": {"r²SCAN": -0.17, "RPBE": -0.17, "PBEsol": -0.16}, "initial-state_part_in_r²SCAN_eV": -0.04, "final-state_part_in_r²SCAN_eV": -0.13}], "in_r²SCAN": {"bader_charge_without_and_with_the_hole_e": [0.26, -0.32], "range_of_the_like_atoms'_initial-state_shifts_from_this_one_eV": [0.0, 0.08], "correction_for_the_hole's_images_already_included_eV": 0.0}}], "agreement_of_the_functionals": {"shifts_whose_sign_they_agree_on": 4, "shifts_whose_sign_they_disagree_on": 0, "other_shifts_within_0.1_eV_of_zero_in_one_or_more": 1, "their_mean_span": "0.11 eV, or 22% of the shifts' mean size"}, "clean_face's_top_atoms'_binding_energies_in_r²SCAN_eV": ["W bonded to 10 W, 0.0 Å deep: 31.16", "W bonded to 14 W, 2.2 Å deep: 31.40"], "structure": {"about": "In Å, with z along the outward normal. The atoms with lines are numbered, and the rest of the species and the slab's nearest atoms follow.", "cell_ang": [[10.951, 0.0, 0.0], [-3.65, 10.325, 0.0], [0.0, 0.0, 20.0]], "atoms": ["N1 0.00 0.00 0.00", "N2 -1.27 -0.59 0.42", "W3 -0.18 1.50 -1.62", "W4 -2.96 1.55 -1.71", "W5 0.79 -1.07 -1.66", "H 0.59 0.18 0.81", "H -1.83 0.09 0.93", "H -1.09 -1.41 1.00", "H -1.50 2.40 -0.57", "W -2.04 -1.06 -1.65", "W -1.99 2.81 -3.87", "W 3.47 -1.05 -1.72", "W -3.82 0.22 -3.88", "W -5.65 1.53 -1.71", "W 1.64 0.23 -3.87", "W 1.63 -3.64 -1.71", "W -1.08 0.22 -3.85", "W -3.85 4.12 -1.72", "W -0.19 -2.35 -3.87", "W -1.10 4.09 -1.69", "W 0.74 2.82 -3.88", "W 2.59 1.53 -1.73", "W -4.74 2.81 -3.88", "W 2.55 -2.36 -3.88", "W -4.73 -1.05 -1.73", "W 1.64 4.08 -1.72", "W -1.09 -3.65 -1.73"]}, "run_times": ["the ground state of a slab in VASP, in PBEsol and then RPBE and then r²SCAN (70 atoms): 2,403 s on 16 vCPUs (Intel Xeon).", "a core hole of a slab in VASP, in PBEsol and then RPBE and then r²SCAN, 5 runs (70 atoms): 4,249 to 8,210 s each on 16 vCPUs (AMD EPYC)."]}